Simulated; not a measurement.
{"formula": "CaZrO3", "space_group": "Pnma", "property": "cell", "units": {"volume": "Å³ per atom", "a": "Å", "b": "Å", "c": "Å"}, "notes": ["The measured volume is a single paper's, mostly at room temperature, and other papers' can differ from it by 1 or 2%.", "A calculated cell leaves out zero-point and thermal expansion, unless its method names them.", "The starting structure is a measured one from the Crystallography Open Database, with 20 atoms in the primitive cell.", "A method without structure_from relaxed the crystal itself. Its time sums all of its runs on this crystal, with any search of magnetic orders. A method with structure_from starts from that ground state, whose runs its time leaves out, and so does one with relaxed_again_from, which then relaxes the crystal by its own method. Runs on elements and free atoms, which many crystals share, are mostly left out too. Machines differ, so like runs' times can differ severalfold. K-points are counted before symmetry."], "calculated": {"the local density approximation": [{"method": "LDA", "program": "our DFT code", "values": {"volume": 12.35, "a": 5.698, "b": 7.894, "c": 5.493}, "vCPU_hours": 0.094, "longest_run": "Our DFT code, LDA single point with band energies (20 atoms, 36 k-points, bands at 70 k-points): 38 s on 4 vCPUs (AMD EPYC)"}], "GGAs": [{"method": "BLYP", "program": "our DFT code", "values": {"volume": 13.48, "a": 5.849, "b": 8.141, "c": 5.662}, "vCPU_hours": 0.13, "longest_run": "Our DFT code, BLYP single point (20 atoms, 150 k-points): 22 s on 4 vCPUs (AMD EPYC)"}, {"method": "PBE", "program": "our DFT code", "values": {"volume": 13.14, "a": 5.802, "b": 8.067, "c": 5.615}, "vCPU_hours": 0.11, "longest_run": "Our DFT code, PBE single point (20 atoms, 150 k-points): 22 s on 4 vCPUs (AMD EPYC)"}, {"method": "PBEsol", "program": "our DFT code", "values": {"volume": 12.71, "a": 5.746, "b": 7.973, "c": 5.551}, "vCPU_hours": 0.089, "longest_run": "Our DFT code, PBEsol single point with band energies (20 atoms, 36 k-points, bands at 70 k-points): 31 s on 4 vCPUs (AMD EPYC)"}, {"method": "revPBE", "program": "our DFT code", "values": {"volume": 13.4, "a": 5.834, "b": 8.123, "c": 5.654}, "vCPU_hours": 0.11, "longest_run": "Our DFT code, revPBE single point (20 atoms, 150 k-points): 26 s on 4 vCPUs (AMD EPYC)"}, {"method": "RPBE", "program": "our DFT code", "values": {"volume": 13.49, "a": 5.846, "b": 8.143, "c": 5.668}, "vCPU_hours": 0.11, "longest_run": "Our DFT code, RPBE single point (20 atoms, 150 k-points): 21 s on 4 vCPUs (AMD EPYC)"}, {"method": "PBEsol, at 300 K with vibrations, on the crystal relaxed again in that", "program": "Our DFT code; the learned potential PET-OMAD; the learned potential PET-MAD; the learned potential PET-OMat", "relaxed_again_from": "r²SCAN", "calculation": "quasi-harmonic phonons", "notes": ["Learned potentials only chose its wavevectors and screened its stability."], "values": {"volume": 12.87}, "details": {"volume": "and 12.71 without them"}, "vCPU_hours": 1.3, "longest_run": "Our DFT code, PBEsol single point (40 atoms, 16 k-points): 46 s on 4 vCPUs (AMD EPYC)"}], "GGAs with dispersion forces": [{"method": "BEEF-vdW", "program": "VASP 6.6.1", "values": {"volume": 13.27, "a": 5.814, "b": 8.093, "c": 5.639}}, {"method": "optB86b-vdW", "program": "VASP 6.6.1", "values": {"volume": 12.88, "a": 5.773, "b": 8.009, "c": 5.572}}, {"method": "optB88-vdW", "program": "VASP 6.6.1", "values": {"volume": 12.98, "a": 5.786, "b": 8.03, "c": 5.586}}, {"method": "PBE+D3", "program": "our DFT code", "values": {"volume": 12.87, "a": 5.769, "b": 8.008, "c": 5.573}, "vCPU_hours": 0.11, "longest_run": "Our DFT code, PBE+D3 single point with band energies (20 atoms, 36 k-points, bands at 72 k-points): 36 s on 4 vCPUs (AMD EPYC)"}, {"method": "rev-vdW-DF2", "program": "VASP 6.6.1", "values": {"volume": 12.91, "a": 5.776, "b": 8.015, "c": 5.576}}, {"method": "revPBE+D3", "program": "our DFT code", "values": {"volume": 12.87, "a": 5.769, "b": 8.009, "c": 5.573}, "vCPU_hours": 0.11, "longest_run": "Our DFT code, revPBE+D3 single point with band energies (20 atoms, 36 k-points, bands at 72 k-points): 38 s on 4 vCPUs (AMD EPYC)"}, {"method": "rVV10", "program": "VASP 6.6.1", "values": {"volume": 13.21, "a": 5.817, "b": 8.08, "c": 5.621}}, {"method": "vdW-DF-cx", "program": "VASP 6.6.1", "values": {"volume": 12.79, "a": 5.759, "b": 7.989, "c": 5.56}}, {"method": "vdW-DF2", "program": "VASP 6.6.1", "values": {"volume": 13.63, "a": 5.876, "b": 8.171, "c": 5.68}}, {"method": "vdW-DF3-opt2", "program": "VASP 6.6.1", "values": {"volume": 12.85, "a": 5.769, "b": 8.002, "c": 5.567}}], "meta-GGAs": [{"method": "LAK", "program": "VASP 6.6.1", "values": {"volume": 13.15, "a": 5.809, "b": 8.066, "c": 5.612}}, {"method": "MS2", "program": "VASP 6.6.1", "values": {"volume": 12.88, "a": 5.767, "b": 8.009, "c": 5.577}}, {"method": "revTPSS", "program": "VASP 6.6.1", "values": {"volume": 12.98, "a": 5.785, "b": 8.027, "c": 5.59}}, {"method": "r²SCAN", "program": "our DFT code", "values": {"volume": 12.9, "a": 5.771, "b": 8.013, "c": 5.579}, "vCPU_hours": 0.16, "longest_run": "Our DFT code, r²SCAN single point with band energies (20 atoms, 36 k-points, bands at 72 k-points): 78 s on 4 vCPUs (AMD EPYC 7R43)"}, {"method": "r²SCAN", "program": "VASP 6.6.1", "values": {"volume": 12.89, "a": 5.769, "b": 8.011, "c": 5.577}}, {"method": "r²SCAN+D3", "program": "our DFT code", "values": {"volume": 12.78, "a": 5.755, "b": 7.986, "c": 5.56}, "vCPU_hours": 0.097, "longest_run": "Our DFT code, r²SCAN+D3 single point (20 atoms, 150 k-points): 21 s on 4 vCPUs (AMD EPYC)"}, {"method": "r²SCAN+D4", "program": "our DFT code", "values": {"volume": 12.82, "a": 5.76, "b": 7.997, "c": 5.568}, "vCPU_hours": 0.11, "longest_run": "Our DFT code, r²SCAN+D4 single point (20 atoms, 150 k-points): 24 s on 4 vCPUs (AMD EPYC)"}, {"method": "r²SCAN+rVV10", "program": "our DFT code", "values": {"volume": 12.8, "a": 5.758, "b": 7.99, "c": 5.563}, "vCPU_hours": 0.091, "longest_run": "Our DFT code, r²SCAN+rVV10 single point (20 atoms, 150 k-points): 21 s on 4 vCPUs (Intel Xeon Platinum 8124M)"}, {"method": "SCAN", "program": "VASP 6.6.1", "values": {"volume": 12.85, "a": 5.766, "b": 7.996, "c": 5.574}}, {"method": "r²SCAN, at 300 K with vibrations", "program": "Our DFT code; the learned potential PET-OMAD; the learned potential PET-MAD; the learned potential PET-OMat", "structure_from": "r²SCAN", "calculation": "quasi-harmonic phonons", "notes": ["Learned potentials only chose its wavevectors and screened its stability."], "values": {"volume": 13.04}, "details": {"volume": "and 12.90 without them"}, "vCPU_hours": 2.2, "longest_run": "Our DFT code, r²SCAN single point (40 atoms, 16 k-points): 40 s on 16 vCPUs (AMD EPYC)"}], "hybrid functionals": [{"method": "B3LYP", "program": "our DFT code", "values": {"volume": 13.14, "a": 5.799, "b": 8.068, "c": 5.619}, "vCPU_hours": 0.59, "longest_run": "Our DFT code, r²SCAN single point with band energies (20 atoms, 36 k-points, bands at 72 k-points): 46 s on 16 vCPUs (AMD EPYC)"}, {"method": "HSE06", "program": "our DFT code", "values": {"volume": 12.85, "a": 5.757, "b": 8.004, "c": 5.576}, "vCPU_hours": 0.37, "longest_run": "Our DFT code, HSE06 relaxation (20 atoms, 18 k-points, 5 steps): 34 s on 16 vCPUs (AMD EPYC)"}, {"method": "HSE06+D3", "program": "our DFT code", "values": {"volume": 12.52, "a": 5.715, "b": 7.931, "c": 5.523}, "vCPU_hours": 0.45, "longest_run": "Our DFT code, HSE06 single point with band energies (20 atoms, 24 k-points, bands at 1 k-point): 31 s on 16 vCPUs (Intel Xeon)"}, {"method": "HSEsol", "program": "our DFT code", "values": {"volume": 12.56, "a": 5.718, "b": 7.942, "c": 5.532}, "vCPU_hours": 1.2, "longest_run": "Our DFT code, HSEsol relaxation (20 atoms, 18 k-points, 6 steps): 3.4 min on 16 vCPUs (AMD EPYC)"}, {"method": "PBE0", "program": "our DFT code", "values": {"volume": 12.84, "a": 5.756, "b": 8.004, "c": 5.576}, "vCPU_hours": 0.38, "longest_run": "Our DFT code, r²SCAN single point (20 atoms, 150 k-points): 28 s on 4 vCPUs (AMD EPYC)"}, {"method": "r²SCAN0", "program": "our DFT code", "values": {"volume": 12.73, "a": 5.742, "b": 7.978, "c": 5.559}, "vCPU_hours": 0.39, "longest_run": "Our DFT code, r²SCAN single point with band energies (20 atoms, 36 k-points, bands at 70 k-points): 35 s on 4 vCPUs (Intel Xeon Platinum 8488C)"}, {"method": "r²SCANh", "program": "our DFT code", "values": {"volume": 12.83, "a": 5.759, "b": 7.999, "c": 5.571}, "vCPU_hours": 0.65, "longest_run": "Our DFT code, r²SCANh single point with band energies (20 atoms, 24 k-points, bands at 2 k-points): 67 s on 16 vCPUs (AMD EPYC)"}], "quantum Monte Carlo and coupled clusters": [{"method": "AFQMC", "program": "Our DFT code; VASP 6.6.1", "structure_from": "r²SCAN", "calculation": "AFQMC on the volume", "qualified_as": {"volume": "in a supercell of 20 atoms, carried to the infinite crystal by the RPA"}, "uncertainty_of_the_calculation": {"volume": 0.14}, "notes": ["Our DFT code calculated the energy by auxiliary-field quantum Monte Carlo (AFQMC) at 11.67, 12.90 and 14.25 Å³ per atom, in a supercell of 20 atoms at one k-point, with a basis made from PBEsol's orbitals. VASP carried it to the infinite crystal by the random-phase approximation (RPA) on Hartree–Fock orbitals. The cell's shape changes as it does under a slight pressure in r²SCAN. At each volume, r²SCAN relaxed the atoms."], "values": {"volume": 12.83}}]}, "without_a_value": [{"methods": ["AM05 in VASP"], "why": "It gave no result. The electrons did not reach self-consistency."}, {"methods": ["OFR2 in VASP"], "why": "Our set-up doesn't run it."}]}